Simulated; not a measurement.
{"defect": "a vacancy of O", "passivant": "Cl", "place": "0.4 Å into the amorphous GeO₂ from interface 1, Ge(001) under GeO₂", "stack": "GeO₂ on Ge(001)", "series": ["the passivants of one O vacancy (at O181, a vacancy of O) in a stack of GeO₂ on Ge(001), by the passivant"], "model": "The clean cell has 193 atoms and is 11.4 × 11.4 Å in the plane. It repeats 18 Å of Ge and 11 Å of amorphous GeO₂, with no vacuum. In the plane the Ge has r²SCAN's lattice constant (a = 5.677 Å). The film is one small, fully bonded network of about 3.6 g/cm³, which stands in for the glass. The channel's atoms with one, two and three bonds to O number 4, 4 and 0 at interface 1, and 1, 4 and 3 at interface 2. The cell is one of 48 networks that were annealed by switching bonds under a model of springs, with six H atoms on chosen sorts of site. The learned potential PET-MAD relaxed the lowest, and r²SCAN chose among eight for a low energy, a clean gap, a small field in the channel and a usual density. The cell was aged until 47 anneals and pushes with PET-MAD proposed nothing that r²SCAN put 0.01 eV lower. r²SCAN then relaxed its atoms and its period. A real interface has many local structures, and this is only one.", "method": "Plane-wave PAW DFT in our DFT code, with waves that fade out about a cutoff of 510 eV and end at 561, the one k-point (¼, ¼, ¼) and 0.01 eV of Gaussian smearing. The meta-GGA r²SCAN and the screened hybrid HSE06 each relaxed all the atoms, at a fixed lattice. The learned potential PET-MAD, which knows no charge, relaxed 48 starts of the bare defect and 46 with the passivant, and proposed their forms. Rough neutral single points, and then the relaxed states' orbitals, suggested which charges could be stable with the Fermi level between about -1.6 and 1.6 eV on HSE06's scale below. No charge past ±4 was tried, nor past ±2 in a cell that differs from the clean one only by an O atom or an added H. r²SCAN relaxed the likeliest forms, and any that were built by rule, with the charge +2, +1, 0, −1 or −2 when bare and +1, 0 or −1 with the passivant. In each charge that the bare defect or the passivated one held, it also relaxed any new form among the lowest two that another learned potential found from those forms and 32 or more distortions. For the bare and the passivated defect that search had two rounds, whose starts and forms are counted together, repeats included. The second had more and other distortions, and handed up to twice as many forms to r²SCAN. In the end each charge's Gaussian was moved across the layers from the defect's centre, by its fitted dipole over that charge and by 4 Å at most. The dipole was fitted again there, and that correction is the one used unless it gave a lower energy. The forms were then ranked again. HSE06 relaxed the lowest of them, and further starts. Each charge's lowest state was then solved again with a free spin and a search for lower electronic states. A charge counts only if it stays at the defect, and its periodic images are removed by this study's own solution of Komsa and Pasquarello's model for layered dielectrics. The single points are only of the charges that HSE06 holds. So small a cell can't show a shallow level. A layer's band edges are calculated apart, in the same functional on a k-mesh, and lined up by the potential at its inner atoms. They are the bulk material's, and lack a thin layer's confinement, though a monolayer's are those of the lone sheet. A crystal's have r²SCAN's shift from spin–orbit coupling, which nothing else has, and a glass's lie in the tails of its bands. No energy has vibrations or temperature.", "known_errors": "Against 10 measured activation energies of H₂'s reaction with dangling bonds and of the H's loss, with zero-point terms, HSE06 was 0.35 eV off on average (16% of their size). That missed our marks, but beat predicting no change between like cases. The others' mean misses were: HISS 0.36 eV (17%), r²SCAN 0.39 eV (18%). At the Si and Ge of a channel, its barriers counted from H₂ in the gas were on average 0.33 eV too low (21%), and its energies to free an H atom 0.48 eV too high (18%). Some of the measured barriers count from H₂ dissolved in the oxide, which could move that first error by 0.1 eV (6%) either way. Those are all in Si, SiGe, SiC or SiO₂, and no other material's, passivant's or step's energy was checked. r²SCAN's anharmonic X–H stretches were on average 2.6% from 12 measured ones, some of them on free surfaces. That failed our check, as it did no better between like cases than predicting no change. Against 10 measured levels of dangling bonds at Si and SiC under SiO₂, HSE06 was 0.58 eV off on average (28% of the gap). That failed our check, as it did no better between like cases than predicting no change. On Si its +1/0 levels were on average 0.31 eV too low (28%), and its 0/−1 levels 0.13 eV too high (12%). On SiC those of a C adatom over a second-layer C, which may not be the measured centre, were 2.01 eV too high (62%). Against 46 measured levels of main-group defects in bulk crystals, placed in the middle of such stacks' channels, HSE06 gave a value for 43, and was 0.13 eV off on average (7% of the gap). That missed our marks, but beat predicting no change between like cases. Against 24 measured levels of transition metals placed likewise, HSE06 was 0.18 eV off on average (13% of the gap). That passed our check. Against 9 measured levels in insulators, which are less surely assigned, HSE06 gave a value for 7, and was 0.54 eV off on average (8% of the insulator's calculated gap), mostly too low. That missed our marks, but beat predicting no change between like cases. Against 36 measured valence offsets at insulators, HSE06 was 0.73 eV off on average (36% of their size), mostly too low. That missed our marks, but beat predicting no change between like cases. HSE06's isotropic hyperfine couplings were a median of 22% from 9 measured ones. That missed our marks, but beat predicting no change between like cases. This stack's HSE06 barrier for holes from Ge into amorphous GeO₂, as a mean over its interfaces, is 0.64 eV (16%) under the median of 3 laboratories' measurements, which span 0.9 eV. A 4×4 k-mesh moved r²SCAN's formation energies of seven defects by up to 0.03 eV (about 1%) in a stack on Si that is 12 Å wide, and a Si vacancy's by 0.18 eV (about 5%) in one of 11 Å. The search for forms had one round unless the method says two, and it can miss a lower one, above all in a glass. After one round, a harder search put some charge over 0.1 eV lower in r²SCAN in 18 of 70 random defects, by 0.55 eV on average (19% of those formation energies) and up to 1.3. After two, a third round did so in 8 of 50 others, by 0.47 eV on average (23% of those formation energies) and up to 1.0. A state with fewer than two unpaired electrons had our DFT code's light search for lower electronic states, and its standard one lowered none of 180 such states. In 139 defects, VASP's r²SCAN levels on the same structures differed by 0.02 eV on average (0.8% of the first layer's HSE06 gap). In 73 cases drawn at random, a wider search from another seed found a passivated form over 0.1 eV lower in r²SCAN for 21, by up to 3.44 eV (74% of its binding energy). In 69 cases, VASP's r²SCAN binding energy on the same structures differed by 0.03 eV on average (0.5%).", "notes": ["At a level outside the gap of Ge, one of the two charges would in time give its carrier to those bands. It stays at the defect here, since this thin cell's gap is wider or its own atoms hold it.", "Bare: The defect may have further levels in its own layer's wider gap, since a charge whose orbital lies in the bands of Ge can't be kept on it here.", "With the passivant: In HSE06 these atoms have left their sites in the clean stack, by up to 2.6 Å: in charge +1 and −1, Ge121. The energies and levels of such a charge include that rearrangement.", "With the passivant: The defect may have further levels in its own layer's wider gap, since a charge whose orbital lies in the bands of Ge can't be kept on it here.", "Bare: In a separate study of the same states, a cell of twice the area moved HSE06's level +2/+1 by -0.12 eV (19% of the gap). So the levels aren't converged to better than that."], "conventions": "Edges, levels and orbitals count from each functional's own valence edge of Ge, where that layer comes nearest to the bare defect. A built-in field makes that edge vary with depth, which moves any energy that changes the charge. A binding energy is what it takes to remove the passivant, and a reaction energy is negative where passivation gives energy off. An energy at an edge or at mid-gap has the Fermi level there in Ge, and each defect in its lowest held charge. Atoms keep their numbers in the clean stack, added ones follow those, and z runs across the layers. Each near atom is at its periodic image nearest the defect, so a bond may cross the cell's edge. An IAO charge is an atom's charge in our DFT code's intrinsic atomic orbitals.", "band_edges_eV": {"HSE06": {"Ge": {"valence": 0.0, "conduction": 0.67}, "amorphous GeO₂": {"valence": -3.54, "conduction": 1.65}}, "HISS": {"Ge": {"valence": 0.0, "conduction": 0.93}, "amorphous GeO₂": {"valence": -4.04, "conduction": 2.24}}, "TASK": {"Ge": {"valence": 0.0, "conduction": 0.73}, "amorphous GeO₂": {"valence": -3.12, "conduction": 2.11}}, "r²SCAN": {"Ge": {"valence": 0.0, "conduction": 0.26}, "amorphous GeO₂": {"valence": -2.87, "conduction": 1.07}}, "G₀W₀ from HSE06, in the bulk crystal, on HSE06's scale, with no like correction to the defect's levels": {"known_error": "G₀W₀'s edges aren't shown to be better than the hybrids'.", "Ge": {"valence": -0.51, "conduction": 0.27}}}, "binding_energy_eV": {"against a free Cl atom": {"with both in charge +1": {"HSE06": 3.48, "HISS": 3.52, "r²SCAN": 3.67}, "with both in charge 0": {"HSE06": 2.2, "HISS": 2.15, "r²SCAN": 2.53}, "with both in charge −1": {"HSE06": 2.82, "HISS": 2.96, "r²SCAN": 3.0}, "at the valence edge": {"HSE06": 2.95, "HISS": 3.2, "r²SCAN": 2.95}, "at mid-gap": {"HSE06": 2.61, "HISS": 2.74, "r²SCAN": 2.82}, "at the conduction edge": {"HSE06": 2.46, "HISS": 2.46, "r²SCAN": 2.68}}}, "reaction_energy_at_mid-gap_eV": {"exchanging atoms with Cl₂ molecules": {"HSE06": -1.31, "HISS": -1.53, "r²SCAN": -1.52}, "from HCl, giving off 1/2 H₂": {"HSE06": -0.33, "HISS": -0.51}}, "effect on the gap of Ge": {"bare, it is neutral across the gap; with the passivant, it has a deep level in the gap": ["HSE06", "HISS", "TASK"], "bare, it is neutral across the gap; with the passivant, it has the charge +1 across the gap, as a fixed charge or an ionised donor": ["r²SCAN"]}, "lowest_held_charges_as_the_Fermi_level_rises_through_that_gap": {"bare": {"HSE06": ["0"], "HISS": ["0"], "TASK": ["0"], "r²SCAN": ["0"]}, "passivated": {"HSE06": ["+1", "−1"], "HISS": ["+1", "−1"], "TASK": ["+1", "−1"], "r²SCAN": ["+1"]}}, "charge_transition_levels_eV": {"bare": {"+2/+1, which are never the lowest together in HSE06": {"HISS": -0.01}, "+2/0": {"HISS": -0.17, "TASK": -0.58, "r²SCAN": -0.52}, "+1/0, which are never the lowest together in HSE06": {"HSE06": -0.53, "TASK": -0.77, "r²SCAN": -0.72}, "0/−1, which are never the lowest together in HSE06": {"HSE06": 1.03, "HISS": 1.42, "TASK": 1.15, "r²SCAN": 0.66}, "0/−2": {"HSE06": 0.79, "HISS": 1.05, "TASK": 0.86, "r²SCAN": 0.5}, "−1/−2, which are never the lowest together in HSE06": {"r²SCAN": 0.35}}, "passivated": {"+1/0, which are never the lowest together in HSE06": {"HSE06": 0.74, "HISS": 1.05, "TASK": 0.79, "r²SCAN": 0.42}, "+1/−1": {"HSE06": 0.58, "HISS": 0.83, "TASK": 0.47, "r²SCAN": 0.3}, "0/−1, which are never the lowest together in HSE06": {"HSE06": 0.41, "HISS": 0.62, "TASK": 0.14, "r²SCAN": 0.19}}}, "agreement_of_the_functionals": {"spread_of_the_binding_energy_at_mid-gap": "0.21 eV, or 8% of HSE06's binding energy", "all_give_the_reaction_with_the_elements_one_sign": true}, "bare_at_mid-gap_in_HSE06": [{"charge": "0", "net_spin_moment_mu_B": 0, "atoms": [{"atom": "Ge121", "bonds_angstrom": {"O183": 1.765, "O167": 1.781, "O185": 1.797, "Ge95": 2.679}, "bond_angles_degrees": [97.4, 105.0, 105.2, 106.1, 111.7, 128.5], "iao_charge": 1.25, "iao_charge_in_the_clean_stack": 1.65}, {"atom": "Ge95", "bonds_angstrom": {"O170": 1.795, "Ge84": 2.471, "Ge85": 2.506, "Ge121": 2.679}, "bond_angles_degrees": [100.5, 102.0, 107.3, 107.7, 108.0, 127.9], "iao_charge": 0.46, "iao_charge_in_the_clean_stack": 0.94}], "distances_across_the_defect_angstrom": {"Ge121–Ge95": 2.68}, "new_bonds_angstrom": {"Ge95–Ge121": 2.68}, "largest_move_of_a_host_atom_angstrom": {"within 5 Å": 0.48, "beyond": 0.27}, "included_correction_for_periodic_images_eV": 0.0}], "passivated_in_HSE06": [{"charge": "+1", "net_spin_moment_mu_B": 0, "atoms": [{"atom": "Cl194", "bonds_angstrom": {"Ge95": 2.218}, "iao_charge": -0.3}, {"atom": "Ge121", "bonds_angstrom": {"O183": 1.701, "O185": 1.729, "O167": 1.738, "O186": 1.882}, "bond_angles_degrees": [88.0, 100.3, 102.0, 108.9, 120.3, 126.5], "iao_charge": 1.64, "iao_charge_in_the_clean_stack": 1.65}, {"atom": "Ge95", "bonds_angstrom": {"O170": 1.76, "Cl194": 2.218, "Ge84": 2.408, "Ge85": 2.41}, "bond_angles_degrees": [97.5, 106.1, 108.2, 109.7, 111.2, 123.8], "iao_charge": 0.72, "iao_charge_in_the_clean_stack": 0.94}], "distances_across_the_defect_angstrom": {"Ge121–Ge95": 4.97}, "new_bonds_angstrom": {"Ge95–Cl194": 2.22, "Ge121–O186": 1.88}, "largest_move_of_a_host_atom_angstrom": {"within 5 Å": 1.27, "beyond": 0.45}, "near_atoms_angstrom": {"Cl194": [-0.02, 0.13, -0.02], "Ge95": [-1.05, -1.18, -1.49], "O164": [0.48, -2.32, 1.6], "O150": [1.82, 2.45, 0.23], "Ge121": [-0.31, 1.33, 2.74], "O170": [-2.07, -2.37], "O183": [-1.24, 2.4, 1.8], "O167": [-0.74, -0.29, 3.19], "Ge119": [-0.85, -1.97, 2.67], "O185": [1.41, 1.49, 2.79], "Ge84": [-2.42, 0.51, -2.52], "Ge85": [0.64, -2.45, -2.66], "Ge122": [2.63, 2.15, 1.73], "Ge97": [-1.96, 3.25], "Ge96": [2.56, 2.47, -1.41], "O144": [-2.47, -2.15, 2.07], "O165": [3.32, -2.35, -0.84], "Ge92": [-3.68, 1.85, -0.76], "Ge88": [3.53, 0.47, -2.47], "O186": [-0.81, 1.87, 4.47]}}, {"charge": "0", "net_spin_moment_mu_B": 1, "atoms": [{"atom": "Cl194", "bonds_angstrom": {"Ge95": 2.191}, "iao_charge": -0.26}, {"atom": "Ge121", "bonds_angstrom": {"O185": 1.795, "O183": 1.798, "O186": 1.933, "O167": 2.117}, "bond_angles_degrees": [72.4, 93.2, 95.7, 96.8, 107.4, 157.8], "iao_charge": 1.2, "iao_charge_in_the_clean_stack": 1.65}, {"atom": "Ge95", "bonds_angstrom": {"O170": 1.761, "Cl194": 2.191, "Ge85": 2.404, "Ge84": 2.408}, "bond_angles_degrees": [101.2, 103.8, 107.5, 108.7, 110.7, 124.4], "iao_charge": 0.72, "iao_charge_in_the_clean_stack": 0.94}], "distances_across_the_defect_angstrom": {"Ge121–Ge95": 4.76}, "new_bonds_angstrom": {"Ge95–Cl194": 2.19, "Ge121–O186": 1.93, "Ge125–O167": 1.9}, "largest_move_of_a_host_atom_angstrom": {"within 5 Å": 1.09, "beyond": 0.56}, "hirshfeld_spins": {"Ge121": 0.47, "O183": 0.15, "O167": 0.12}, "hyperfine_couplings_MHz": [{"atom": "Ge121", "isotope": "Ge-73", "isotropic": -858.4, "principal_values": [-887.2, -845.4, -842.6]}, {"atom": "O167", "isotope": "O-17", "isotropic": -146.7, "principal_values": [-183.7, -128.5, -127.9]}, {"atom": "O183", "isotope": "O-17", "isotropic": -95.7, "principal_values": [-149.5, -69.7, -67.8]}, {"atom": "O185", "isotope": "O-17", "isotropic": -51.9, "principal_values": [-73.8, -41.2, -40.6]}], "localised_orbitals": [{"eV": -0.7, "spin": "up", "filling": 1.0, "share_on_the_near_atoms": 0.76, "largest_shares": {"Ge121": 0.34, "O183": 0.12, "O167": 0.1, "Cl194": 0.07}}], "included_correction_for_periodic_images_eV": 0.0}, {"charge": "−1", "net_spin_moment_mu_B": 0, "atoms": [{"atom": "Cl194", "bonds_angstrom": {"Ge95": 2.143}, "iao_charge": -0.23}, {"atom": "Ge121", "bonds_angstrom": {"O183": 1.86, "O185": 1.88, "O186": 2.065}, "bond_angles_degrees": [88.9, 96.8, 100.7], "iao_charge": 0.84, "iao_charge_in_the_clean_stack": 1.65}, {"atom": "Ge95", "bonds_angstrom": {"O170": 1.764, "Cl194": 2.143, "Ge84": 2.408, "Ge85": 2.414}, "bond_angles_degrees": [99.7, 104.9, 108.3, 109.8, 112.1, 121.7], "iao_charge": 0.73, "iao_charge_in_the_clean_stack": 0.94}, {"atom": "O167", "bonds_angstrom": {"Ge119": 1.7, "Ge125": 1.794}, "bond_angles_degrees": [135.5], "iao_charge": -0.83, "iao_charge_in_the_clean_stack": -0.83}], "distances_across_the_defect_angstrom": {"Ge121–Ge95": 6.12}, "new_bonds_angstrom": {"Ge95–Cl194": 2.14, "Ge121–O186": 2.06, "Ge125–O167": 1.79}, "broken_bonds_angstrom": {"Ge121–O167": 3.47}, "largest_move_of_a_host_atom_angstrom": {"within 5 Å": 2.65}, "localised_orbitals": [{"eV": -0.63, "spin": "both", "filling": 1.0, "share_on_the_near_atoms": 0.64, "largest_shares": {"Ge121": 0.34, "O185": 0.12, "O186": 0.06}}], "included_correction_for_periodic_images_eV": 0.12}], "higher_forms_with_the_passivant": {"charge +1": {"r²SCAN": [{"eV_higher": 0.22, "net_spin_moment_mu_B": 0, "new_bonds_angstrom": {"Ge89–O150": 1.77, "Ge95–Cl194": 2.26, "Ge96–Ge122": 2.47, "Ge121–O186": 1.89}, "broken_bonds_angstrom": {"Ge89–Ge96": 3.46, "Ge122–O150": 2.75}}, {"eV_higher": 1.24, "net_spin_moment_mu_B": 0, "new_bonds_angstrom": {"Ge121–O186": 1.86, "Ge121–Cl194": 2.23, "Ge125–O167": 2.03}}]}, "charge 0": {"r²SCAN": [{"net_spin_moment_mu_B": 1, "new_bonds_angstrom": {"Ge95–Cl194": 2.16, "Ge121–O186": 1.85, "Ge125–O167": 1.8}, "broken_bonds_angstrom": {"Ge121–O167": 3.15}}, {"eV_higher": 0.56, "net_spin_moment_mu_B": 1, "new_bonds_angstrom": {"Ge121–O186": 1.87, "Ge121–Cl194": 2.22, "Ge125–O167": 2.0}}]}, "charge −1": {"r²SCAN": [{"eV_higher": 0.04, "net_spin_moment_mu_B": 0, "new_bonds_angstrom": {"Ge95–Cl194": 2.19, "Ge121–O186": 2.17, "Ge125–O167": 1.81}, "broken_bonds_angstrom": {"Ge121–O167": 2.43}}, {"eV_higher": 0.49, "net_spin_moment_mu_B": 0, "new_bonds_angstrom": {"Ge121–O186": 1.88, "Ge121–Cl194": 2.22, "Ge125–O167": 1.97}}, {"net_spin_moment_mu_B": 0, "new_bonds_angstrom": {"Ge95–Cl194": 2.28, "Ge121–O186": 1.95}}, {"eV_higher": 1.02, "net_spin_moment_mu_B": 0, "new_bonds_angstrom": {"Ge95–Cl194": 2.17, "Ge121–O186": 1.98, "Ge125–O167": 1.91}, "broken_bonds_angstrom": {"Ge121–O185": 3.68}}]}}, "run_times": ["r²SCAN relaxation in our DFT code, 28 runs (192 to 193 atoms): 118 to 578 s each on 16 vCPUs (AMD EPYC, AMD EPYC 9755, Intel Xeon, Intel Xeon 6975P-C).", "search of the defect's forms with the learned potential PET-MAD, 4 runs (192 to 193 atoms): 104 to 226 s each on 16 vCPUs (AMD EPYC, Intel Xeon).", "r²SCAN single point with a search for lower states in our DFT code, 6 runs (192 to 193 atoms): 145 to 288 s each on 16 vCPUs (AMD EPYC).", "r²SCAN rough single points on the proposed forms in our DFT code, 9 runs (192 to 193 atoms): 28 to 171 s each on 16 vCPUs (AMD EPYC, AMD EPYC 9755).", "r²SCAN relaxation in our DFT code (192 atoms): 19 s on one H200.", "relaxations with a learned potential, and not DFT, 16 runs (192 to 193 atoms): 4 to 12 s each on one shared H100.", "HSE06 relaxation in our DFT code, 4 runs (192 to 193 atoms): 317 to 1,155 s each on 32 vCPUs (AMD EPYC, Intel Xeon).", "HSE06 single point with a search for lower states in our DFT code, 3 runs (192 to 193 atoms): 44 to 54 s each on one H200.", "HSE06 relaxation in our DFT code, 4 runs (192 atoms): 21 to 45 s each on one H200.", "HSE06 relaxation in our DFT code, 4 runs (192 to 193 atoms): 20 to 37 s each on one H100.", "HSE06 single point with a search for lower states in our DFT code, 5 runs (192 to 193 atoms): 43 to 59 s each on one H100.", "HSE06 single point with a search for lower states in our DFT code (192 atoms): 828 s on 32 vCPUs (AMD EPYC).", "r²SCAN relaxation in our DFT code, 26 runs (193 atoms): 13 to 35 s each on one H100.", "r²SCAN single point with a search for lower states in our DFT code, 4 runs (193 atoms): 13 to 18 s each on one H100.", "HISS single point with a search for lower states in our DFT code, 5 runs (192 to 193 atoms): 60 to 80 s each on one H200.", "HISS single point with a search for lower states in our DFT code (192 atoms): 892 s on 32 vCPUs (AMD EPYC).", "TASK single point with a search for lower states in our DFT code, 6 runs (192 to 193 atoms): 150 to 351 s each on 16 vCPUs (AMD EPYC).", "HISS single point with a search for lower states in our DFT code, 3 runs (193 atoms): 58 to 72 s each on one H100.", "TASK single point with a search for lower states in our DFT code, 3 runs (193 atoms): 14 to 17 s each on one H100."]}